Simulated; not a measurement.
{"formula": "KNaLiPS4", "space_group": "I-4", "property": "band gap", "method": {"name": "HSE06, without phonons or spin–orbit coupling, but for the values that name the coupling", "program": "dft", "known_error": "In our tests on 150 semiconductors to which it gave 1 to 4 eV, HSE06 missed the measured gap by 0.3 eV on average, and was up to about 1 eV too narrow in ionic ones."}, "notes": ["Coordinates of k are in the reciprocal axes of the conventional cell."], "structure": {"cell": {"a": 6.727, "c": 8.096}, "sites": [["K", "2a", 0, 0, 0], ["Na", "2c", 0, 0.5, 0.25], ["Li", "2d", 0, 0.5, 0.75], ["P", "2b", 0, 0, 0.5], ["S", "8g", 0.1586, 0.1969, 0.6421]], "relaxed_in": "r²SCAN", "starting_structure": "a calculated one from the Open Quantum Materials Database"}, "values": {"band_gap_eV": 3.81, "gap_type": "direct", "valence_top_at": "zone-boundary point k = (0, 0, 1)", "conduction_bottom_at": "zone-boundary point k = (0, 0, 1)", "least_direct_gap_eV": 3.81, "band_gap_with_spin_orbit_eV": 3.79}, "ground_state": {"method": "r²SCAN", "program": "dft", "energy_above_hull_meV_per_atom": 0, "band_gap_eV": 3.07, "magnetic_order": "none"}, "notes_on_the_results": {"notes": ["The gap with spin–orbit coupling is HSE06's, less the 0.02 eV that the coupling takes from the gap in r²SCAN on this structure."]}, "run_times": {"this_property": ["HSE06 single point with band energies (8 atoms, 3×3×3 k-mesh, bands at 4 k-points): 10 s on 16 vCPUs (Intel Xeon).", "r²SCAN+SOC single point with band energies (8 atoms, 4×4×4 k-mesh, with a search for the band edges over many further k-points): 14 s on 16 vCPUs (Intel Xeon).", "Together these used 6.4 vCPU-minutes.", "Of these, the runs added for a study of the band edges with spin–orbit coupling (methods run: r²SCAN+SOC) used 3.7 vCPU-minutes.", "A calculation may also rest on runs that weren't added for it."]}}